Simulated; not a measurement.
{"formula": "Cs2Na2BaF7", "space_group": "C2/m", "property": "relaxed structure and formation energy", "method": {"name": "r²SCAN", "program": "dft", "known_error": "On oxides and halides in our tests, it missed measured formation enthalpies by 0.07 eV per atom and volumes by 1% on average. Its competing phases and elements may have used any of our builds. Put on one zero, their energies agreed within 0.13 meV per atom in nine of ten, but about one magnetic run in fifty ended in another state."}, "notes": ["A learned potential took the relaxation's first steps, and DFT finished it. No distortion of lower symmetry was looked for, except any that an order of spins or orbitals brings, so the crystal may be unstable against one.", "The hull is built from a list of measured and predicted phases of these elements, in the same method. Most of those were relaxed by a learned potential and then loosely by DFT, which in a few left the potential's cell as it was.", "The states at the Fermi level are averaged over about 0.1 eV.", "A label such as F1 counts that element's sites, in the structure's order.", "The formation energy is relative to bcc Cs, bcc Na, bcc Ba and F₂ molecules.", "Our list of phases has no other structure of this formula, so none was compared.", "r²SCAN can give a metal moments that are too large, or that the real one lacks, and can choose the wrong order."], "caution": "Some of these results are doubtful; see the notes after them.", "values": {"formation_energy_eV_per_atom": -2.979, "energy_above_hull_meV_per_atom": 39, "cohesive_energy_eV_per_atom": 3.95, "band_gap_eV": 0.0, "states_at_fermi_level_per_eV_per_atom": 0.45, "unenhanced_sommerfeld_coefficient_mJ_per_K2_per_mol_of_atoms": 1.05, "density_g_per_cm3": 4.43, "volume_Å3_per_atom": 18.19, "magnetic_order": "ferromagnetic", "kind_of_order_is_decided_in_this_method": false, "net_moment_μB_per_formula_unit": 0.99, "dimensions_of_bonding": 3, "is_polar": false, "nearest_neighbours_Å": {"Na–F": 2.19, "Ba–F": 2.64, "Cs–F": 2.94}, "neighbours": {"Cs": "7 F at 2.94 to 3.27 Å [2 more F at 3.55 Å]", "Na": "6 F at 2.19 to 2.31 Å [NaF₆ octahedron, angles 63 to 111°]", "Ba": "12 F at 2.64 to 3.06 Å [distorted BaF₁₂ cuboctahedron]", "F1": "2 Na at 2.31 Å (180° apart) and 4 Ba at 3.06 Å", "F2": "2 Na at 2.27 Å (159° apart), 2 Ba at 2.64 and 2.98 Å and 2 Cs at 3.14 and 3.27 Å", "F3": "1 Na at 2.19 Å and 5 Cs (1 at 2.94, 2 at 3.05 and 2 at 3.07 Å)", "F4": "2 Na at 2.19 and 2.25 Å (140° apart) and 2 Ba at 2.72 Å"}, "shortest_distances_of_other_pairs_Å": {"Cs–Na": 3.63, "Na–Ba": 3.66}, "lowest_mixture_of_other_formulas": [{"formula": "NaF", "space_group": "Fm-3m", "share_of_atoms": 0.333, "formation_energy_eV_per_atom": -2.951, "structure_is_from": "the Materials Project"}, {"formula": "BaF2", "space_group": "Fm-3m", "share_of_atoms": 0.25, "formation_energy_eV_per_atom": -4.183, "structure_is_from": "the Materials Project"}, {"formula": "CsF2", "space_group": "I4/mmm", "share_of_atoms": 0.25, "formation_energy_eV_per_atom": -2.049, "structure_is_from": "Alexandria"}, {"formula": "CsF", "space_group": "Fm-3m", "share_of_atoms": 0.167, "formation_energy_eV_per_atom": -2.856, "structure_is_from": "the Materials Project"}], "energy_above_that_mixture_meV_per_atom": 39}, "structure": {"cell": {"a": 23.583, "b": 4.457, "c": 4.183, "beta": 96.83}, "sites": [["Cs", "4i", 0.1833, 0, 0.2019], ["Na", "4i", 0.4023, 0, 0.3641], ["Ba", "2a", 0, 0, 0], ["F", "2d", 0, 0.5, 0.5], ["F", "4i", 0.0799, 0, 0.6088], ["F", "4i", 0.3088, 0, 0.2891], ["F", "4i", 0.4346, 0, 0.8782]], "relaxed_in": "r²SCAN", "before_relaxation": {"source": "a calculated one from the Alexandria database", "space_group": "I4/mmm", "cell": {"a": 4.392, "c": 23.668}, "sites": [["Cs", "4e", 0, 0, 0.1805], ["Na", "4e", 0, 0, 0.4043], ["Ba", "2a", 0, 0, 0], ["F", "2b", 0, 0, 0.5], ["F", "4e", 0, 0, 0.3076], ["F", "8g", 0, 0.5, 0.0769]]}}, "notes_on_the_results": {"notes": ["The crystal's relaxation began in space group I4/mmm with 12 atoms in the primitive cell, and didn't keep that symmetry.", "Through its 6 F, Na shares faces with 4 Ba, and corners with 5 Na (Na–F–Na 140 to 180°). Through its 12 F, Ba shares faces with 8 Na and 4 Ba, and corners with 4 Ba. That count leaves out Cs.", "The magnetic order is undecided, since the lowest states are too close to rank with confidence.", "Any gap is under 0.05 eV. Its Fermi level lies about 0.1 eV below a gap of about 6.8 eV, with 1 hole between them for every 12 atoms. The crystal's carriers and moments are those of holes in its anions' p bands. A functional without exact exchange spreads such holes too far, and so can a hybrid on the same symmetric structure. A real crystal would probably trap them, on single anions or in bonds between two, and not be a magnetic metal."]}, "run_times": {"relaxation_and_ground_state": ["The learned potential PET-MAD, first guess at the structure, which DFT may not use (12 atoms): 8 s on 4 vCPUs (AMD EPYC).", "r²SCAN single point, 7 runs: from 14 s (12 atoms, 100 k-points, light settings) to 45 s (24 atoms, 50 k-points, spin-polarised, light settings) on 4 vCPUs (Intel Xeon), summing to 3.2 min.", "r²SCAN single point, 10 runs (spin-polarised): from 9 s (24 atoms, 100 k-points, light settings) to 88 s (48 atoms, 72 k-points, light settings) on 16 vCPUs, summing to 7.0 min.", "r²SCAN relaxation, 2 runs (spin-polarised): 9 s (12 atoms, 243 k-points, 5 steps) and 2.6 min (24 atoms, 120 k-points, 13 steps) on 16 vCPUs.", "r²SCAN single point with band energies, 2 runs (12 atoms, 432 k-points, spin-polarised): 11 s (bands at 13 k-points) and 42 s (bands at 264 k-points) on 16 vCPUs.", "Together these used 3.0 vCPU-hours."]}}